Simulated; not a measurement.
{"formula": "CaAl2O4", "space_group": "P6_3", "property": "surface energy and band edges", "of": {"face": "(1 0 -1 0)", "terminations": ["3 O, with O at 0.13 Å beneath it as cut", "2 O, with O at 0.12 Å beneath it as cut"]}, "method": {"name": "r²SCAN on a slab", "program": "dft"}, "notes": ["The slab's two sides differ, so its energy and stress are their means, and any pair of numbers is in the order of the terminations.", "The slab is bare and stoichiometric. A learned potential (PET-OMat) chose its cut and starting positions, from which r²SCAN relaxed it, with its middle held.", "The remaining notes are on the crystal's structure and ground state.", "A real form can lie above another if it is made at high pressure or temperature. DFT can also misrank two forms, as r²SCAN puts rutile above anatase, and hcp Co above bcc.", "The gap in r²SCAN is typically 20 to 30% too narrow, by our tests."], "caution": "Some of these results are doubtful; see the notes after them.", "values": {"mean_surface_energy_J_per_m2": null, "ionisation_energy_eV": null, "electron_affinity_eV": null}, "structure": {"cell": {"a": 8.745, "c": 8.094}, "sites": [["Ca", "2a", 0, 0, 0], ["Ca", "2b", "1/3", "2/3", 0.0031], ["Ca", "2b", "1/3", "2/3", 0.5708], ["Al", "6c", 0.0207, 0.3392, 0.705], ["Al", "6c", 0.0278, 0.3419, 0.3118], ["O", "6c", 0.0984, 0.553, 0.787], ["O", "6c", 0.111, 0.2244, 0.8033], ["O", "6c", 0.1216, 0.3837, 0.5092], ["O", "6c", 0.2081, 0.7909, 0.1768]], "relaxed_in": "r²SCAN", "starting_structure": "a calculated one from the Materials Project", "slab": {"atoms": 126, "thickness_A": 22.7, "surface_cell": {"a": 8.09, "b": 8.74, "gamma": 90.0}}}, "ground_state": {"method": "r²SCAN", "program": "dft", "energy_above_hull_meV_per_atom": 20, "magnetic_order": "none"}, "notes_on_the_results": {"notes": ["More than 3.5 Å below the face, neighbouring atoms move 0.6 Å against each other as the slab relaxes, so it may no longer be a piece of this crystal. So its figures are unreliable, and none is given as a value.", "The cut breaks 5.7 Al–O (1.75 to 1.76 Å) and 5.7 Ca–O (2.28 to 2.50 Å) bonds per nm², besides 4.2 Ca–O (2.97 to 2.99 Å) contacts, for the two new faces together.", "The remaining notes are on the crystal's structure and ground state.", "The crystal lies 20 meV per atom above another structure of this formula, one from the Materials Project in space group P2_1/m."], "on_the_method": {"known_error": "None applies, since it gives no value."}}, "run_times": {"this_property": ["The learned potential PET-OMat, first guess at the structure, which DFT may not use (42 atoms): 9 s on 4 vCPUs (Intel Xeon).", "The learned potential PET-OMat, screening and relaxations of candidate slabs, 5 runs: from 2.5 min (at most 128 atoms, 1 face) to 14 min (at most 200 atoms, 5 faces) on 16 vCPUs, summing to 39 min.", "r²SCAN single point, 21 runs: from 28 s (126 atoms, 2 k-points, cell with vacuum) to 11 min (126 atoms, 35 k-points, cell with vacuum) on 16 vCPUs (AMD EPYC), summing to 58 min.", "r²SCAN single point, 4 runs (42 atoms): from 26 s (3×3×3 k-mesh) to 63 s (30 k-points) on 4 vCPUs (AMD EPYC), summing to 2.9 min.", "r²SCAN relaxation in a fixed cell, 6 runs (4 k-points, cell with vacuum): from 29 s (84 atoms, 5 steps) to 4.4 min (210 atoms, 9 steps) on 16 vCPUs (AMD EPYC), summing to 10 min.", "r²SCAN single point with band energies, 3 runs (cell with vacuum): from 2.5 min (126 atoms, 9 k-points, bands at 16 k-points) to 9.7 min (210 atoms, 6 k-points, bands at 17 k-points) on 16 vCPUs (AMD EPYC), summing to 18 min.", "r²SCAN single point with band energies (42 atoms, 3×3×3 k-mesh, bands at 1 k-point): 32 s on 4 vCPUs (AMD EPYC).", "HSE06 single point (42 atoms, 3×3×3 k-mesh): 38 s on 16 vCPUs (AMD EPYC).", "HSE06 single point (126 atoms, 2 k-points, cell with vacuum): 2.0 h on 16 vCPUs (AMD EPYC).", "Together these used 66 vCPU-hours.", "These runs were for 7 cuts of its faces together."]}}